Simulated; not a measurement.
{"material": "amorphous Hf₇₀Mg₂₄Lu₆ oxide", "family": "amorphous high-κ oxides", "design": {"base": "Hf", "second": "Lu", "second_percent": 6, "third": "Mg", "third_percent": 24, "fourth": null, "fourth_percent": 0, "nitrogen": 0}, "nominal_atomic_percent": {"Hf": 25.64, "Lu": 2.2, "Mg": 8.79, "O": 63.37}, "method": "One cell of this glass, which learned potentials quenched from the melt and DFT then relaxed. One cell's values scatter about the glass's. Springs kept the hot anions from pairing. So fast a quench leaves more disorder than a real glass has, and the composition may really crystallise or unmix. VASP then calculated the cells in r²SCAN+rVV10 at one k-point, without spin. A cell counts as relaxed if no force is over 0.15 eV/Å. A learned potential proposes how the ions follow a strain or a field, and directions in which it slides are pinned. That can leave one cell's modulus a fifth too high. The moduli are Voigt's averages, an upper bound. Neighbours are counted within 1.32 times the cation's usual distance to its three nearest anions, and their means are over the cations. The mean bond length averages each kind of bond's median. The formation energy is from the elements' crystals and molecules, whose runs had their own cutoff and k-meshes, with no correction. The electrons' responses are plain r²SCAN's. The spectrum is of independent electrons on a finer mesh, with the empty bands raised by HSE06's shift. Tauc's line is fitted where α is 30,000 to 200,000 per cm, and no gap is given where it ends well below the cells' lowest transitions. The index is at 633 nm, from ε∞ in a finite field, with that spectrum's dispersion.", "check_against_measurements": {"summary": "Against measurements on dense films and bulk glasses of oxides and oxynitrides, this method's mean error, and its root-mean-square error in a change, were: density 1% low and 5% (45 cases); Young's modulus 18% low and 21% (29 cases); index 1% high and 3% (34 cases); dielectric constant κ 3% low and 37% (76 cases); Tauc gap 13% low and 23% (31 cases, and 1 with no value). Over amorphous materials of all sorts, they were 1% high and 2% for 50 bond lengths, and 1% high and 13% for 53 coordination numbers. No formation energy or thermal conductivity was compared.", "properties": {"density": {"bar": "met", "least_change_taken_as_resolved": "12%"}, "Young's modulus": {"bar": "missed, with an error in a change of 21% (23% among films), against a bar of 11% and 64% for predicting no change", "least_change_taken_as_resolved": "26%"}, "refractive index": {"bar": "missed, with an error in a change of 4.1% among films, against a bar of 3.5% and 19% for predicting no change", "least_change_taken_as_resolved": "7%"}, "dielectric constant κ": {"bar": "missed, with an error in a change of 37% (45% among films), against a bar of 15% and 90% for predicting no change", "least_change_taken_as_resolved": "57%"}, "Tauc gap": {"bar": "missed, with an error in a change of 23%, against a bar of 9% and 39% for predicting no change", "least_change_taken_as_resolved": "26%"}, "mean bond length": {"bar": "missed, with an error in a change of 2.7% among films, against a bar of 2% and 22% for predicting no change", "least_change_taken_as_resolved": "4%"}, "mean coordination number": {"bar": "missed, with an error in a change of 13% (15% among films), against a bar of 10% and 69% for predicting no change", "least_change_taken_as_resolved": "17%"}}}, "atoms_in_the_cell": {"Hf": 26, "Lu": 2, "Mg": 9, "O": 64}, "density_g_per_cm3": 8.508, "youngs_modulus_gpa": 171.077, "mean_coordination": 6.297, "mean_bond_length_angstrom": 2.108, "formation_energy_ev_per_atom": -3.614, "static_dielectric_constant": 16.333, "refractive_index": 2.019, "tauc_gap_ev": 5.514, "bulk_modulus_gpa": 156.257, "shear_modulus_gpa": 64.924, "electronic_dielectric_constant": 3.964, "hse06_gap_between_levels_at_gamma_ev": 5.402, "failures": [], "structure_from_the_learned_potential": {"cubic_cell_side_angstrom": 10.706, "positions_angstrom": {"Hf": [[5.299, 6.743, 3.868], [0.002, 7.929, 4.449], [0.596, 2.684, 2.977], [6.874, 3.214, 4.595], [5.676, 8.251, 6.844], [5.074, 3.523, 7.291], [7.855, 6.01, 5.662], [3.478, 3.631, 2.899], [4.174, 0.478, 7.008], [7.291, 0.701, 6.798], [7.91, 5.911, 9.108], [8.246, 4.791, 2.243], [0.813, 7.089, 10.023], [3.008, 9.607, 9.748], [5.283, 4.536, 10.614], [0.608, 9.995, 1.279], [1.958, 3.917, 7.907], [1.384, 9.464, 6.915], [8.704, 8.155, 1.742], [9.84, 3.435, 6.136], [2.487, 5.89, 5.323], [2.958, 2.156, 10.581], [10.693, 1.195, 9.179], [5.815, 7.516, 0.835], [7.902, 2.728, 9.785], [6.652, 9.744, 3.784]], "Lu": [[6.058, 10.4, 9.826], [8.997, 9.155, 9.196]], "Mg": [[9.737, 0.167, 4.096], [3.441, 0.257, 3.654], [6.037, 1.948, 1.944], [8.76, 0.999, 1.314], [0.071, 4.031, 0.042], [10.585, 6.286, 7.222], [1.766, 1.713, 5.687], [0.591, 5.698, 2.506], [2.681, 8.211, 2.32]], "O": [[6.859, 7.907, 2.616], [5.347, 0.282, 3.035], [7.395, 8.756, 0.008], [1.332, 7.48, 6.134], [7.795, 2.678, 2.839], [6.5, 4.006, 8.803], [10.534, 10.168, 8.005], [6.858, 5.356, 3.681], [4.136, 0.599, 10.267], [5.757, 1.274, 8.222], [4.484, 9.373, 8.125], [2.574, 2.064, 3.851], [8.869, 4.433, 4.617], [10.682, 2.044, 4.788], [8.188, 2.353, 6.002], [8.917, 4.997, 7.198], [1.049, 5.697, 0.646], [7.246, 9.646, 7.973], [5.602, 10.086, 5.874], [10.127, 4.067, 2.025], [3.931, 5.288, 4.023], [4.67, 8.831, 10.664], [4.247, 7.283, 5.66], [1.815, 8.313, 8.634], [2.422, 0.136, 8.101], [8.618, 1.409, 8.395], [9.691, 2.297, 10.651], [10.199, 8.252, 0.366], [0.168, 9.74, 5.305], [3.275, 2.37, 6.957], [10.485, 0.95, 2.332], [1.992, 8.451, 0.48], [4.865, 5.757, 1.455], [1.107, 5.543, 8.681], [1.317, 2.876, 9.593], [3.825, 3.664, 9.275], [0.499, 2.402, 7.336], [5.22, 2.983, 3.507], [0.919, 4.738, 6.207], [9.529, 6.629, 2.969], [9.452, 7.176, 5.78], [2.171, 10.074, 2.517], [6.245, 4.596, 6.036], [10.259, 9.081, 2.843], [5.701, 2.01, 5.945], [7.989, 6.334, 0.825], [1.584, 0.43, 10.513], [2.766, 10.604, 5.603], [9.049, 4.453, 9.753], [6.703, 7.786, 5.065], [8.062, 10.154, 2.421], [8.005, 10.595, 5.05], [9.764, 10.593, 10.572], [1.615, 4.447, 3.666], [7.014, 6.828, 7.441], [7.043, 1.269, 0.272], [1.64, 7.07, 3.583], [4.429, 2.977, 1.073], [5.959, 6.319, 9.85], [9.613, 7.114, 8.855], [6.985, 3.895, 0.732], [4.505, 8.093, 2.708], [1.957, 2.905, 1.473], [3.509, 4.891, 6.865]]}}, "structure_relaxed_by_dft": {"cubic_cell_side_angstrom": 10.675, "positions_angstrom": {"Hf": [[5.275, 6.805, 3.858], [0.021, 7.91, 4.425], [0.57, 2.648, 2.966], [6.857, 3.213, 4.585], [5.7, 8.234, 6.835], [5.078, 3.475, 7.269], [7.842, 6.011, 5.609], [3.425, 3.617, 2.906], [4.148, 0.453, 7.013], [7.256, 0.69, 6.723], [7.947, 5.83, 8.998], [8.217, 4.786, 2.243], [0.837, 7.036, 10.022], [2.996, 9.568, 9.766], [5.236, 4.531, 10.559], [0.582, 9.935, 1.291], [1.957, 3.878, 7.865], [1.398, 9.42, 6.896], [8.646, 8.132, 1.745], [9.819, 3.424, 6.11], [2.521, 5.879, 5.324], [2.938, 2.143, 10.552], [10.661, 1.178, 9.157], [5.921, 7.445, 0.621], [7.903, 2.708, 9.777], [6.46, 9.721, 3.694]], "Lu": [[6.046, 10.388, 9.786], [8.997, 9.102, 9.103]], "Mg": [[9.683, 0.155, 4.111], [3.452, 0.16, 3.663], [6.014, 2.044, 1.923], [8.699, 0.939, 1.31], [0.101, 3.972, 0.082], [10.601, 6.249, 7.203], [1.757, 1.674, 5.65], [0.6, 5.682, 2.511], [2.809, 8.25, 2.361]], "O": [[6.683, 7.858, 2.504], [5.326, 0.452, 2.989], [7.411, 8.737, 10.602], [1.372, 7.455, 6.114], [7.776, 2.693, 2.819], [6.493, 3.943, 8.788], [10.519, 10.147, 7.964], [6.838, 5.373, 3.665], [4.126, 0.602, 10.244], [5.722, 1.278, 8.168], [4.499, 9.326, 8.155], [2.559, 2.024, 3.836], [8.844, 4.414, 4.592], [10.638, 2.015, 4.781], [8.176, 2.333, 5.986], [8.897, 4.964, 7.193], [1.097, 5.631, 0.659], [7.225, 9.625, 7.917], [5.548, 10.055, 5.847], [10.097, 4.067, 2.036], [3.881, 5.371, 3.9], [4.657, 8.823, 0.069], [4.297, 7.169, 5.752], [1.805, 8.289, 8.644], [2.419, 0.115, 8.11], [8.586, 1.396, 8.379], [9.676, 2.255, 10.658], [10.167, 8.188, 0.4], [0.167, 9.708, 5.3], [3.254, 2.329, 6.935], [10.41, 0.923, 2.33], [2.01, 8.39, 0.525], [4.782, 5.902, 1.359], [1.167, 5.525, 8.655], [1.315, 2.846, 9.555], [3.82, 3.639, 9.233], [0.491, 2.38, 7.315], [5.2, 3.089, 3.498], [0.918, 4.72, 6.191], [9.463, 6.611, 2.97], [9.483, 7.114, 5.766], [2.132, 10.067, 2.507], [6.27, 4.579, 6.05], [10.161, 9.077, 2.861], [5.686, 2.002, 5.892], [7.946, 6.319, 0.788], [1.568, 0.408, 10.498], [2.742, 10.54, 5.608], [9.075, 4.413, 9.747], [6.721, 7.766, 5.034], [7.934, 10.06, 2.349], [7.904, 10.558, 4.969], [9.718, 10.523, 10.533], [1.591, 4.416, 3.686], [7.089, 6.856, 7.397], [7.003, 1.283, 0.278], [1.653, 7.077, 3.545], [4.379, 3.028, 1.07], [5.963, 6.254, 9.677], [9.638, 7.055, 8.831], [6.925, 3.907, 0.734], [4.454, 8.545, 3.34], [1.915, 2.873, 1.463], [3.518, 4.817, 6.804]]}}, "run_times": ["melt and quench on the learned potential PET-MAD-S 1.6 (with VASP's single points, to correct its pressure), 6 runs (101 atoms): 6,065 to 9,370 s each on 4 vCPUs (AMD EPYC).", "r²SCAN+rVV10 relaxation in VASP, 6 runs (101 atoms): 313 to 3,295 s each on 16 vCPUs (AMD EPYC, Intel Xeon).", "r²SCAN response to a field in VASP, 4 runs (101 atoms): 1,412 to 2,659 s each on 16 vCPUs (AMD EPYC, Intel Xeon).", "r²SCAN+rVV10 force constants in VASP, 4 runs (101 atoms): 380 to 1,006 s each on 16 vCPUs (AMD EPYC, Intel Xeon).", "r²SCAN+rVV10 elastic constants in VASP, 6 runs (101 atoms): 518 to 1,839 s each on 16 vCPUs (AMD EPYC, Intel Xeon).", "HSE06 levels in VASP, 4 runs (101 atoms): 222 to 420 s each on 16 vCPUs (AMD EPYC, Intel Xeon).", "r²SCAN optical spectrum in VASP, 4 runs (101 atoms): 667 to 974 s each on 16 vCPUs (AMD EPYC, Intel Xeon)."]}